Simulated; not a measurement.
{"formula": "MgGaBr3", "space_group": "Pnma", "property": "orbital make-up of the electronic states", "method": {"name": "r²SCAN+rVV10, with Löwdin's projections of the states", "program": "our DFT code", "known_error": "In our tests on 61 crystals, our DFT code and VASP agreed within 0.05 eV on a centre and 1 point on a share nine times in ten, but another choice of orbitals often changes a share by 10 to 60% of itself, and typically moves a centre by 0.1 eV, or by 0.3 for an early metal's d and 0.7 for a metal's p."}, "notes": ["Our DFT code projects the states on free atoms' orbitals, made orthogonal by Löwdin's method, and our own script averages over energy, so counts and shares are approximate.", "A shell's centre is the mean energy of the middle 80% of its filled states, over all its element's atoms, and its marks are the means around their 10% and 90% points. Its count includes its share of the bonds, so a formally empty shell has one too.", "Energies are from the valence-band top, and states are counted down to −17 eV. A shell may have gaps between its marks, so its centre is a mean and needn't be a level. Weight in a distant band can pull a mark far out, and the centre too.", "The shares of the highest filled and the lowest empty state are means over any states that are degenerate with them. Those within 0.3 eV can differ, since a flatter band nearby can outweigh that state.", "The rest of the states lies in shells that aren't named, such as most elements' outer s, or in no orbital, as between the atoms. Most metals' empty p shells aren't projected on, so their neighbours' counts and shares take in part of that weight.", "These states are calculated without spin–orbit coupling, which would split Br 4p.", "The remaining notes are on the crystal's structure and ground state.", "The gap of a halide in r²SCAN+rVV10 is typically 25 to 35% too narrow, by our tests."], "values": {"filled_shells": {"Ga 4s": {"electrons_per_atom": 1.9, "centre_eV": -3.03, "lower_mark_eV": -5.1, "upper_mark_eV": -0.5}, "Ga 4p": {"electrons_per_atom": 1.0, "centre_eV": null, "lower_mark_eV": null, "upper_mark_eV": -0.9}, "Br 4p": {"electrons_per_atom": 5.6, "centre_eV": -2.58, "lower_mark_eV": -4.4, "upper_mark_eV": -1.3}}, "shares_within_0.3_eV_of_the_valence_band_top_percent": {"Br 4p": 55, "Ga 4s": 39, "Ga 4p": 5, "the rest": 1}, "shares_within_0.3_eV_of_the_conduction_band_bottom_percent": {"Ga 4p": 78, "Br 4p": 11, "Ga 4s": 1, "the rest": 10}, "shares_of_the_highest_filled_state_percent": {"Br 4p": 53, "Ga 4s": 40, "Ga 4p": 5, "the rest": 1}, "shares_of_the_lowest_empty_state_percent": {"Ga 4p": 79, "Br 4p": 11, "the rest": 10}}, "structure": {"cell": {"a": 9.46, "b": 3.89, "c": 14.829}, "sites": [["Mg", "4c", 0.162, 0.25, 0.0528], ["Ga", "4c", 0.0071, 0.25, 0.6715], ["Br", "4c", 0.0197, 0.25, 0.8955], ["Br", "4c", 0.1707, 0.25, 0.4948], ["Br", "4c", 0.279, 0.25, 0.2126]], "relaxed_in": "r²SCAN+rVV10", "starting_structure": "a calculated one from the Alexandria database"}, "ground_state": {"method": "r²SCAN+rVV10", "program": "our DFT code", "energy_above_hull_meV_per_atom": 54, "magnetic_order": "none"}, "notes_on_the_results": {"notes": ["Part of Ga 4p lies far down, among the s bands, which pull its lower mark down to −14.7 eV, and can pull its centre too, which comes out at −4.46 eV, so neither is given as a value."]}, "run_times": {"this_property": ["Our DFT code, r²SCAN+rVV10 single point with density of states (20 atoms, 63 k-points, 336-point k-mesh for the density of states): 53 s on 16 vCPUs (Intel Xeon)."]}}